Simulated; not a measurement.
{"formula": "Pb2O(CO3)", "space_group": "P2_12_12_1", "property": "elastic stiffness", "method": {"name": "r²SCAN, from the stresses under strains of about 1% with the atoms relaxed, at 0 K", "program": "dft", "known_error": "In our tests of r²SCAN on semiconductors and insulators without moments, the bulk modulus was typically 6% from the measured one (167 crystals), and the shear modulus 4%, mostly too high (57)."}, "notes": ["The constants are the independent ones, in Voigt's notation, with x along a and y in the plane of a and b.", "The first three moduli are a polycrystal's, as Hill's means of Reuss's and Voigt's bounds, and they give the sound speeds and the Debye temperature. The hydrostatic bulk modulus is a single crystal's, in the limit of zero pressure. The minimum conductivity is Cahill's estimate of what vibrations alone would carry in the same solid fully disordered, at high temperature, and isn't the crystal's.", "An elastically stable crystal can still have unstable vibrations.", "The values leave out spin–orbit coupling.", "The remaining notes are on the crystal's structure and ground state.", "The gap in r²SCAN is typically 20 to 30% too narrow, by our tests.", "With spin–orbit coupling a gap in r²SCAN is usually too narrow, so it needn't be nearer the real one than the gap without."], "caution": "Some of these results are doubtful; see the notes after them.", "structure": {"cell": {"a": 5.154, "b": 9.412, "c": 9.29}, "sites": [["Pb", "4a", 0.0116, 0.0479, 0.0745], ["Pb", "4a", 0.0454, 0.2393, 0.6536], ["C", "4a", 0.0093, 0.5037, 0.1069], ["O", "4a", 0.0159, 0.4933, 0.9676], ["O", "4a", 0.0429, 0.8172, 0.0683], ["O", "4a", 0.2072, 0.9997, 0.3264], ["O", "4a", 0.2237, 0.517, 0.1768]], "relaxed_in": "r²SCAN", "starting_structure": "a measured one from the Crystallography Open Database"}, "values": {"bulk_modulus_GPa": 22.3, "shear_modulus_GPa": 15.8, "young_modulus_GPa": 38.4, "poisson_ratio": 0.21, "elastically_stable": true, "elastic_constants_GPa": {"C11": 72.9, "C12": 7.9, "C13": 29.7, "C22": 18.5, "C23": 8.8, "C33": 69.5, "C44": 14.4, "C55": 18.7, "C66": 13.8}, "density_g_per_cm3": 7.23, "hydrostatic_bulk_modulus_GPa": 16.5, "bulk_modulus_bounds_GPa": [16.5, 28.2], "shear_modulus_bounds_GPa": [14.7, 17.0], "universal_anisotropy_index": 1.5, "bulk_over_shear_modulus": 1.41, "young_moduli_along_x_y_z_GPa": [59.2, 17.1, 55.6], "linear_compressibilities_along_x_y_z_per_TPa": [6.16, 48.8, 5.58], "longitudinal_sound_speed_km_per_s": 2.45, "transverse_sound_speed_km_per_s": 1.48, "mean_sound_speed_km_per_s": 1.64, "debye_temperature_K": 193, "minimum_lattice_thermal_conductivity_W_per_m_K": 0.47}, "ground_state": {"method": "r²SCAN", "program": "dft", "energy_above_hull_meV_per_atom": 0, "magnetic_order": "none"}, "notes_on_the_results": {"notes": ["The crystal is so anisotropic that its polycrystal's bulk modulus, and what follows from that, is only a rough guide."]}, "run_times": {"this_property": ["r²SCAN relaxation in a fixed cell for the elastic constants, 7 runs (28 atoms, 54 k-points): from 19 s (1 step) to 80 s (8 steps) on 16 vCPUs, summing to 6.2 min."]}}